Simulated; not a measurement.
{"formula": "CuZn3W4O16", "space_group": "P2", "property": "orbital make-up of the electronic states", "method": {"name": "r²SCAN+U (U = 3 eV on Cu and 3 eV on W), with Löwdin's projections of the states", "program": "our DFT code", "known_error": "In our tests on eleven compounds of Cr to Ni, VASP's U, which acts on other orbitals than our DFT code's, gave the d states 1 to 9 points more of the valence edge, in one made the lowest empty state another band's, and moved the d states' centre up by up to 0.4 eV and the anion's p down by up to 0.6 in the five where those were compared, while another choice of orbitals often changes a share by 10 to 60% of itself."}, "notes": ["Our DFT code projects the states on free atoms' orbitals, made orthogonal by Löwdin's method, and our own script averages over energy, so counts and shares are approximate.", "A shell's centre is the mean energy of the middle 80% of its filled states, over all its element's atoms, and its marks are the means around their 10% and 90% points. Its count includes its share of the bonds, so a formally empty shell has one too.", "What a shell has below the lowest energy that is counted, as in the 2s bands of N, O and F, is left out, so its count can be short.", "In our tests against measurement (in arXiv:1505.05245 and arXiv:2007.11150), r²SCAN put the d states of Zn and Cd 1.6 to 3.2 eV too high.", "Energies are from the valence-band top, and states are counted down to −12 eV, or −17 for Zn 3d. A shell may have gaps between its marks, so its centre is a mean and needn't be a level. Weight in a distant band can pull a mark far out, and the centre too.", "The U lowers the filled states of the shell that it acts on and raises the empty ones, so these figures depend on its size.", "The shares of the highest filled and the lowest empty state are means over any states that are degenerate with them. Those within 0.3 eV can differ, since a flatter band nearby can outweigh that state.", "The rest of the states lies in shells that aren't named, such as most elements' outer s, or in no orbital, as between the atoms. Most metals' empty p shells aren't projected on, so their neighbours' counts and shares take in part of that weight.", "These states are calculated without spin–orbit coupling, which would split W 5d.", "The remaining notes are on the crystal's structure and ground state.", "In our tests on ten oxides and oxychlorides of divalent Cu, the gap in r²SCAN with a U missed measured ones by 0.4 eV on average, and was from 1.0 too narrow to 0.4 too wide.", "r²SCAN+U can choose the wrong magnetic order, or give one to a crystal that really has none."], "caution": "The crystal's structure or ground state is in some doubt; see the notes after the results.", "structure": {"cell": {"a": 6.677, "b": 5.757, "c": 6.858, "beta": 92.67}, "sites": [["Cu", "1a", 0, 0.0077, 0], ["Zn", "1d", 0.5, 0.0165, 0.5], ["Zn", "2e", 0.2509, 0.6557, 0.7494], ["W", "1b", 0, 0.1537, 0.5], ["W", "1c", 0.5, 0.159, 0], ["W", "2e", 0.2496, 0.5184, 0.2513], ["O", "2e", 0.0424, 0.7092, 0.2011], ["O", "2e", 0.0499, 0.2318, 0.2379], ["O", "2e", 0.2036, 0.4424, 0.5154], ["O", "2e", 0.2067, 0.9609, 0.5515], ["O", "2e", 0.2868, 0.9707, 0.9541], ["O", "2e", 0.2994, 0.4447, 0.9864], ["O", "2e", 0.4547, 0.2328, 0.2644], ["O", "2e", 0.4559, 0.7138, 0.2992]], "relaxed_in": "r²SCAN+U (U = 3 eV on Cu and 3 eV on W)", "starting_structure": "a calculated one from the Materials Project"}, "values": {"filled_shells": {"Cu 3d": {"electrons_per_atom": 9.1, "centre_eV": -3.43, "lower_mark_eV": -5.6, "upper_mark_eV": -1.2}, "Zn 3d": {"electrons_per_atom": 9.9, "centre_eV": -4.28, "lower_mark_eV": -5.6, "upper_mark_eV": -2.2}, "W 5d": {"electrons_per_atom": 3.0, "centre_eV": -4.42, "lower_mark_eV": -6.2, "upper_mark_eV": -2.0}, "O 2p": {"electrons_per_atom": 4.9, "centre_eV": -2.95, "lower_mark_eV": -5.8, "upper_mark_eV": -0.8}}, "shares_within_0.3_eV_of_the_valence_band_top_percent": {"O 2p": 70, "Cu 3d": 20, "Zn 3d": 5, "W 5d": 2, "the rest": 3}, "shares_within_0.3_eV_of_the_conduction_band_bottom_percent": {"Cu 3d": 67, "O 2p": 18, "W 5d": 9, "the rest": 5}, "shares_of_the_highest_filled_state_percent": {"O 2p": 64, "Cu 3d": 26, "Zn 3d": 5, "W 5d": 2, "the rest": 3}, "shares_of_the_lowest_empty_state_percent": {"Cu 3d": 66, "O 2p": 17, "W 5d": 13, "the rest": 4}, "other_spins_edge_below_the_valence_band_top_eV": 0.19, "other_spins_edge_above_the_conduction_band_bottom_eV": 1.39, "top_and_bottom_have_opposite_spins": false}, "ground_state": {"method": "r²SCAN+U", "program": "our DFT code", "energy_above_hull_meV_per_atom": 5, "magnetic_order": "ferromagnetic", "kind_of_order_is_decided_in_this_method": false}, "notes_on_the_results": {"notes": ["The remaining notes are on the crystal's structure and ground state.", "The magnetic order is undecided, since the lowest states are too close to rank with confidence.", "The gap depends on the order: in r²SCAN+U and on the same k-points, another state, with opposed spins and no net moment, has a gap that is 0.16 eV wider.", "The electrons with a U may settle in several states, and this is the lowest that a search found in this cell."]}, "run_times": {"this_property": ["Our DFT code, r²SCAN+U single point with density of states (24 atoms, 80 k-points, 720-point k-mesh for the density of states, spin-polarised): 3.6 min on 16 vCPUs (AMD EPYC)."]}}